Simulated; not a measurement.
{"formula": "Mo(PO4)F", "space_group": "C2/m", "property": "effective masses", "method": {"name": "r²SCAN+U without spin–orbit coupling or phonons, as the bare bands' conductivity masses, averaged over each edge's carriers at 300 K", "program": "The DFT code and BoltzTraP2 26.3.1"}, "notes": ["A carrier's mass is the harmonic mean over directions.", "The distance to the next band is the least at one k-point, among the states within 0.1 eV of the edge.", "The moments are held in their order, which a real crystal may have lost at 300 K. Another order, even of nearly the same energy, can halve or double a heavy mass.", "Values are capped at 50 mₑ. A heavier mass is only rough, and the interpolation's noise can make it far too light.", "These masses can depend strongly on the U, and with the same U two codes differed by a quarter in one of our tests. Real carriers in such a crystal may hop as small polarons, which are left out.", "Coordinates of k are in the reciprocal axes of the conventional cell.", "The remaining notes are on the crystal's structure and ground state.", "The gap in r²SCAN+U may be too narrow, but a U on Mo or W can also open a gap in a crystal that is really a metal.", "r²SCAN+U can choose the wrong magnetic order, or give one to a crystal that really has none."], "caution": "Some of these results are doubtful; see the notes after them.", "structure": {"cell": {"a": 8.286, "b": 6.354, "c": 7.863, "beta": 117.68}, "sites": [["Mo", "4i", 0.1833, 0, 0.2117], ["P", "4i", 0.3654, 0, 0.6941], ["O", "4i", 0.2188, 0, 0.4859], ["O", "4i", 0.444, 0, 0.2939], ["O", "8j", 0.1537, 0.3075, 0.1986], ["F", "4i", 0.0956, 0, 0.9131]], "relaxed_in": "r²SCAN+U (U = 2.7 eV on Mo)", "starting_structure": "a calculated one from the Alexandria database"}, "values": {"electron_mass_mₑ": 3.0, "electron_masses_by_direction_mₑ": {"along b": 1.3, "along a": 3.8, "normal to the ab plane": "over 50"}, "electron_density_of_states_mass_mₑ": 9.4, "effective_density_of_conduction_states_at_300_K_per_cm3": 7.3e+20, "conduction_bottom_at": "near k = (0, 0.34, 0)", "distance_to_the_next_conduction_band_of_its_spin_eV": 1.09, "hole_mass_mₑ": 3.5, "hole_masses_by_direction_mₑ": {"along b": 1.3, "at 4° from the normal to the ab plane": 18, "at 4° from a": "over 50"}, "hole_density_of_states_mass_mₑ": 7.4, "effective_density_of_valence_states_at_300_K_per_cm3": 5e+20, "valence_top_at": "zone-boundary point k = (0, 0, 0.5)", "distance_to_the_next_valence_band_of_its_spin_eV": 0.29}, "ground_state": {"method": "r²SCAN+U", "program": "dft", "energy_above_hull_meV_per_atom": 26, "magnetic_order": "antiferromagnetic"}, "notes_on_the_results": {"notes": ["Electrons, whose edge lies at a point near k = (0, 0.34, 0): 1.34 mₑ along b, 3.78 along a and 320 normal to the ab plane, with a harmonic mean of 2.97. Their density-of-states mass, with all bands and valleys, is 9.42 mₑ. At the edge's own wavevector, the next band of its spin lies 1.14 eV higher. Among the states within 0.1 eV of the edge, that vertical distance falls to about 1.09 eV.", "Holes, whose edge lies at the zone-boundary point k = (0, 0, 0.5): 1.26 mₑ along b, 17.8 at 4° from the normal to the ab plane and 140 at 4° from a, with a harmonic mean of 3.49. Their density-of-states mass, with all bands and valleys, is 7.40 mₑ. At the edge's own wavevector, the next band of its spin lies 0.46 eV lower. Among the states within 0.1 eV of the edge, that vertical distance falls to about 0.29 eV.", "HSE06 puts the conduction bottom near k = (0.02, 0.34, 0.3), so the electrons' masses may differ from these.", "The remaining notes are on the crystal's structure and ground state.", "A U works against bonds between atoms of Mo or W, and favours moments in their place: in our tests with r²SCAN, it removed the pairs of MoO₂'s measured structure, and took the real La₂Mo₂O₇ from 9 to 67 meV per atom above the hull. Here such atoms have moments and lie near enough to bond, so those moments, the structure and any gap may be false, and the crystal may seem more stable than it is."], "on_the_method": {"known_error": "We have no test on magnets or on bands as narrow as its holes', whose masses depend strongly on the functional and the U, and whose real carriers often hop as small polarons."}}, "run_times": {"this_property": ["r²SCAN+U single point with band energies, 6 runs (14 atoms, 245 k-points, spin-polarised): from 17 s (bands at 1 k-point) to 59 s (bands at 320 k-points) on 16 vCPUs (AMD EPYC), summing to 4.4 min.", "BoltzTraP2, band interpolation and Boltzmann transport (14 atoms, 6 bands, 604 irreducible k-points): 10 s on 4 vCPUs (AMD EPYC).", "Together these used 71 vCPU-minutes."]}}